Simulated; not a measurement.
{"formula": "BiVO4", "space_group": "I4_1/a", "property": "the gap and the moments in a hybrid functional", "method": {"name": "a hybrid functional, starting from the crystal as relaxed in r²SCAN", "program": "dft", "settings": {"hybrid": "r2SCANh"}, "run_in": "r²SCANh", "as_run": ["The DFT code calculated the crystal as relaxed in r²SCAN, with no atom moved, in r²SCANh, which has 10% exact exchange at every range, with the rest of exchange and correlation from r²SCAN."], "in_general": "Bands and any moments are made self-consistent in the hybrid from the ground state's magnetic order, with atoms held and without spin–orbit coupling. The less a crystal screens, the more exact exchange it needs. In our tests against 125 nonmagnetic solids' measured gaps, HSE06 was mostly nearer where PBE0 gave under 5 eV, which averaged 0.5 too wide. PBE0 was nearer above. Beyond 6.5 eV both fell short. The DFT code gives the levels and the moments, and our own scripts find the band edges among them.", "caveats": ["Spin–orbit coupling, which is left out, may narrow this gap. In our tests on 266 insulators with bismuth, pooled over methods from PBE and r²SCAN to hybrids and G₀W₀, it took 0.45 eV off the gap in the median, and up to 1.7."]}, "notes": ["The DFT code calculated the crystal as relaxed in r²SCAN, with no atom moved, in r²SCANh, which has 10% exact exchange at every range, with the rest of exchange and correlation from r²SCAN."], "structure": {"origin_choice": 2, "cell": {"a": 5.121, "c": 11.624}, "sites": [["Bi", "4a", 0, 0.25, 0.125], ["V", "4b", 0, 0.25, 0.625], ["O", "16f", 0.1391, -0.001, 0.2963]], "relaxed_in": "r²SCAN", "starting_structure": "a calculated one from the Materials Project"}, "values": {"band_gap_by_r²SCANh_in_eV": 3.12}, "notes_on_the_results": {"notes": ["Band gap (r²SCANh): 3.12 eV, indirect, from a point near k = (0.32, 0.35, 0) to a point near k = (0.09, 0.5, 0). The least direct gap is 3.20 eV, at a point near k = (0.11, 0.46, 0). Spin–orbit coupling, which is left out, may narrow this gap. In our tests on 266 insulators with bismuth, pooled over methods from PBE and r²SCAN to hybrids and G₀W₀, it took 0.45 eV off the gap in the median, and up to 1.7. r²SCAN's own gap is 2.42 eV, and its least direct gap is 2.49 eV. Here k is in the reciprocal axes of the conventional cell."]}, "run_times": {"this_calculation": ["r²SCANh single point with band energies (12 atoms, 75 k-points, bands at 7 k-points): 14 s on 16 vCPUs (AMD EPYC)."]}}